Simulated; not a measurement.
{"formula": "Pd7SnP2Te2", "space_group": "I4/mmm", "property": "band gap", "method": {"name": "HSE06, without phonons or spin–orbit coupling, but for the values that name the coupling", "program": "dft", "known_error": "In our tests HSE06 closed several narrow gaps, of up to 0.3 eV, and an optical one of 0.75 eV. A zero can also be false where the real crystal has a lower symmetry."}, "notes": ["The calculation keeps the crystal's symmetry, so it could miss a gap that needs orbitals or charges to order, or atoms to pair."], "values": {"band_gap_eV": 0.0, "band_gap_with_spin_orbit_eV": 0.0}, "structure": {"cell": {"a": 3.94, "c": 28.702}, "sites": [["Pd", "2a", 0, 0, 0], ["Pd", "4e", 0, 0, 0.198], ["Pd", "8g", 0, 0.5, 0.0735], ["Sn", "2b", 0, 0, 0.5], ["P", "4e", 0, 0, 0.118], ["Te", "4e", 0, 0, 0.2926]], "relaxed_in": "r²SCAN", "starting_structure": "a calculated one from the Alexandria database"}, "ground_state": {"method": "r²SCAN", "program": "dft", "energy_above_hull_meV_per_atom": 38, "band_gap_eV": 0.0, "band_gap_with_spin_orbit_eV": 0.0, "magnetic_order": "none"}, "notes_on_the_results": {"notes": ["When HSE06 is made self-consistent with spin–orbit coupling, there is still no gap."]}, "run_times": {"this_property": ["HSE06 single point with band energies (12 atoms, 81 k-points, bands at 5 k-points): 41 s on 16 vCPUs (AMD EPYC).", "HSE06 single point (12 atoms, 81 k-points): 30 s on 16 vCPUs (AMD EPYC).", "r²SCAN+SOC single point with band energies (12 atoms, 144 k-points, with a search for the band edges over many further k-points): 18 s on 16 vCPUs (AMD EPYC).", "HSE06+SOC single point with band energies (12 atoms, 81 k-points, bands at 2 k-points): 2.9 min on 32 vCPUs (AMD EPYC).", "Together these used 2.0 vCPU-hours."]}}